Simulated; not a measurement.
{"material": "amorphous Al₀.₆Sn₀.₄O₁.₀₃N₀.₄₄ on GaN", "family": "amorphous insulators on GaN and silicon carbide", "design": {"channel": "GaN", "host": "Al", "guest": "Sn", "share": 0.4, "nitrogen": 0.3}, "what": "one cell of amorphous Al₀.₆Sn₀.₄O₁.₀₃N₀.₄₄", "formula": "Al30Sn20N22O52", "method": "Quenched from the melt with the learned potential PET-MAD, which also gave the vibrations, and relaxed with its cell in r²SCAN (our DFT code). The gap with vibrations is from one snapshot, so its difference from the gap at rest is noisy. A gap is at Γ. It passes over one filled level for every 20 anions, and up to as many empty ones that are spread over fewer than ten atoms. The optical permittivity is from r²SCAN in VASP.", "check_against_measurements": {"summary": "Barriers for holes were compared with 18 photoemission values from three groups, mostly of simple oxides on GaN. A change of insulator within one group's values was 0.63 eV off, against 1.03 eV for predicting no change, but among the metal oxides alone it was hardly better than predicting no change. Barriers for electrons failed the same check (1.6 eV off, no better than no change), and oxynitrides, the interface's own dipole and the other properties are unchecked.", "properties": {"barrier for holes": {"bar": "missed, with an error in a change of 0.63 eV, where 0.5 was allowed and predicting no change gives 1.03", "least_change_taken_as_resolved": "0.65 eV"}}, "failed": {"barrier for electrons": "an error in a change of 1.63 eV, against a bar of 0.50 and 1.60 for predicting no change"}}, "caveats": ["By our own rule, a cell is partly crystallised if its cations' strongest Bragg peak is over half a perfect crystal's. Glassy ones have 0.15 to 0.4 of it, and some lie between.", "The hybrid's gaps of these glasses can miss those of real films by about 2 eV either way. Silica's is 9.9 eV against a measured 8.9 (Afanas'ev and Stesmans, 2000), and MgO's barriers on GaN are 2.3 eV for holes and 0.1 for electrons, against a measured 1.2 and 2.8 (Supardan and colleagues, 2019)."], "caution": "Some of these results are doubtful; see the notes after them.", "quench_ps": 14.4, "partly_crystallised": false, "density_g_cm3": 4.837, "optical_permittivity_zz": 8.015, "gap_ev": {"r2scan": 2.728, "hse06": 3.55, "dielectric_dependent_pbe0": 3.281, "dielectric_dependent_pbe0_with_vibrations": 3.239}, "cations": {"Al": {"anions_around": 4.467, "median_bond_angstrom": 1.834}, "Sn": {"anions_around": 5.4, "median_bond_angstrom": 2.132}}, "largest_force_left_ev_angstrom": 0.019, "structure_from_learned_potential": {"lattice_angstrom": [[11.402, 0.0, 0.0], [0.0, 11.402, 0.0], [0.0, 0.0, 11.402]], "sites_fractional": [["O", 0.806, 0.5044, 0.4426], ["O", 0.8334, 0.6651, 0.9748], ["Sn", 0.9091, 0.2111, 0.0157], ["N", 0.0525, 0.0647, 0.0022], ["Al", 0.1644, 0.1771, 0.0503], ["O", 0.1792, 0.543, 0.0297], ["O", 0.5693, 0.7352, 0.6739], ["Al", 0.8534, 0.2868, 0.5339], ["Al", 0.0217, 0.9793, 0.3634], ["O", 0.0341, 0.1575, 0.7422], ["O", 0.8844, 0.9537, 0.4378], ["O", 0.1927, 0.1843, 0.5607], ["Sn", 0.778, 0.5136, 0.6204], ["Al", 0.8639, 0.1485, 0.751], ["O", 0.0501, 0.3632, 0.3005], ["Al", 0.0407, 0.4607, 0.0309], ["O", 0.4595, 0.2805, 0.0853], ["Sn", 0.5082, 0.8994, 0.0925], ["O", 0.0346, 0.1272, 0.3789], ["Al", 0.0638, 0.0398, 0.8383], ["N", 0.0463, 0.8708, 0.5982], ["O", 0.4526, 0.5478, 0.1036], ["O", 0.8919, 0.1597, 0.1872], ["Al", 0.3425, 0.8083, 0.2557], ["O", 0.0214, 0.5509, 0.8968], ["O", 0.6665, 0.032, 0.4328], ["Al", 0.5106, 0.5035, 0.9564], ["O", 0.7011, 0.157, 0.7551], ["N", 0.5088, 0.79, 0.2481], ["N", 0.4622, 0.289, 0.5733], ["O", 0.7529, 0.9114, 0.634], ["Al", 0.5946, 0.2027, 0.0942], ["Al", 0.9061, 0.6408, 0.8269], ["O", 0.3016, 0.8254, 0.6017], ["O", 0.5122, 0.8571, 0.4788], ["O", 0.3698, 0.4319, 0.9206], ["Al", 0.0159, 0.9195, 0.0793], ["Sn", 0.4416, 0.4519, 0.5063], ["O", 0.3749, 0.1564, 0.358], ["N", 0.2491, 0.6905, 0.8558], ["Al", 0.1796, 0.426, 0.3375], ["O", 0.2894, 0.3618, 0.4336], ["Sn", 0.3937, 0.2997, 0.2551], ["Sn", 0.1795, 0.9994, 0.5768], ["N", 0.2003, 0.9725, 0.7696], ["O", 0.8022, 0.5208, 0.7967], ["Sn", 0.2604, 0.5257, 0.777], ["O", 0.2327, 0.1709, 0.1874], ["Sn", 0.0825, 0.7066, 0.2528], ["O", 0.6075, 0.5483, 0.5847], ["Al", 0.4283, 0.9185, 0.588], ["O", 0.7294, 0.344, 0.608], ["Al", 0.5409, 0.5816, 0.7313], ["Al", 0.2765, 0.0574, 0.2824], ["O", 0.876, 0.41, 0.0374], ["O", 0.6657, 0.5241, 0.0053], ["N", 0.4838, 0.1735, 0.8475], ["N", 0.7046, 0.5425, 0.2496], ["N", 0.9759, 0.3883, 0.5752], ["Al", 0.6378, 0.8653, 0.7377], ["Al", 0.7825, 0.0241, 0.5357], ["O", 0.6303, 0.2204, 0.2407], ["N", 0.4383, 0.6257, 0.4394], ["O", 0.2085, 0.3638, 0.7662], ["N", 0.903, 0.6456, 0.6417], ["Al", 0.5708, 0.7072, 0.5207], ["Sn", 0.367, 0.0268, 0.8416], ["O", 0.4958, 0.9437, 0.7227], ["N", 0.7149, 0.2237, 0.9903], ["N", 0.401, 0.8889, 0.9527], ["Sn", 0.752, 0.106, 0.2946], ["Sn", 0.2671, 0.6889, 0.4845], ["O", 0.3544, 0.9526, 0.1989], ["Al", 0.8189, 0.8988, 0.8822], ["Al", 0.2983, 0.5461, 0.1208], ["Al", 0.677, 0.6832, 0.9364], ["N", 0.1497, 0.5783, 0.3849], ["O", 0.8308, 0.7233, 0.2134], ["O", 0.6765, 0.9597, 0.8651], ["O", 0.7519, 0.7689, 0.8168], ["Sn", 0.5266, 0.6017, 0.2601], ["O", 0.276, 0.4233, 0.2126], ["O", 0.5724, 0.0569, 0.0527], ["Al", 0.7982, 0.6466, 0.3536], ["Sn", 0.5706, 0.2742, 0.7085], ["O", 0.86, 0.144, 0.5933], ["Al", 0.6236, 0.8756, 0.3678], ["Sn", 0.7453, 0.3865, 0.8999], ["O", 0.0905, 0.7792, 0.0721], ["N", 0.52, 0.6494, 0.8808], ["O", 0.6532, 0.7937, 0.0479], ["Sn", 0.0982, 0.2932, 0.6592], ["O", 0.8664, 0.9047, 0.0311], ["N", 0.5156, 0.4166, 0.3352], ["N", 0.2134, 0.8251, 0.3581], ["O", 0.9966, 0.5629, 0.1575], ["N", 0.1868, 0.9506, 0.3847], ["O", 0.2799, 0.6799, 0.1958], ["O", 0.2738, 0.1735, 0.9427], ["N", 0.7086, 0.7491, 0.4387], ["Al", 0.1115, 0.6741, 0.9554], ["Al", 0.6335, 0.1054, 0.8922], ["Al", 0.7736, 0.8399, 0.1361], ["N", 0.8188, 0.2591, 0.3794], ["Sn", 0.0274, 0.5605, 0.5259], ["N", 0.5856, 0.421, 0.814], ["O", 0.9481, 0.6921, 0.4033], ["O", 0.0138, 0.7646, 0.8478], ["O", 0.8855, 0.2758, 0.8447], ["N", 0.1696, 0.6167, 0.6317], ["O", 0.0027, 0.9061, 0.2313], ["O", 0.7059, 0.9417, 0.2352], ["Al", 0.3439, 0.2015, 0.5096], ["Al", 0.3884, 0.2766, 0.9365], ["O", 0.3571, 0.0503, 0.5618], ["O", 0.4025, 0.5342, 0.6742], ["Al", 0.3953, 0.7467, 0.8902], ["Sn", 0.696, 0.3858, 0.3385], ["Al", 0.9704, 0.2398, 0.3055], ["Sn", 0.1463, 0.7848, 0.7235], ["Sn", 0.8224, 0.5653, 0.1154], ["Sn", 0.8803, 0.8008, 0.546], ["O", 0.0701, 0.3031, 0.0373], ["O", 0.9066, 0.0081, 0.8169]]}, "structure_after_r2scan": {"lattice_angstrom": [[11.237, -0.032, -0.134], [-0.032, 11.215, 0.007], [-0.134, 0.007, 11.779]], "sites_fractional": [["O", 0.8047, 0.5043, 0.4445], ["O", 0.8302, 0.664, 0.9812], ["Sn", 0.9107, 0.2095, 0.0142], ["N", 0.0568, 0.0639, 0.0033], ["Al", 0.1722, 0.1805, 0.0438], ["O", 0.1829, 0.5435, 0.0338], ["O", 0.5831, 0.7311, 0.6732], ["Al", 0.8555, 0.284, 0.531], ["Al", 0.026, 0.9779, 0.3501], ["O", 0.0367, 0.1623, 0.7488], ["O", 0.8886, 0.987, 0.421], ["O", 0.1756, 0.1761, 0.5493], ["Sn", 0.7811, 0.5077, 0.6218], ["Al", 0.8653, 0.1508, 0.7521], ["O", 0.0537, 0.3648, 0.3079], ["Al", 0.041, 0.4637, 0.0323], ["O", 0.4699, 0.2883, 0.0742], ["Sn", 0.497, 0.9031, 0.0982], ["O", 0.0811, 0.1193, 0.3108], ["Al", 0.0675, 0.0417, 0.8414], ["N", 0.0361, 0.8726, 0.6019], ["O", 0.4478, 0.5579, 0.1024], ["O", 0.8883, 0.1648, 0.1823], ["Al", 0.3338, 0.8172, 0.2641], ["O", 0.0188, 0.5535, 0.9025], ["O", 0.6631, 0.0306, 0.43], ["Al", 0.5049, 0.5089, 0.9612], ["O", 0.7018, 0.1547, 0.7568], ["N", 0.5017, 0.8004, 0.2526], ["N", 0.4654, 0.2826, 0.57], ["O", 0.7527, 0.915, 0.6297], ["Al", 0.6019, 0.2022, 0.0923], ["Al", 0.8996, 0.6451, 0.835], ["O", 0.2983, 0.8286, 0.6048], ["O", 0.5109, 0.8567, 0.4853], ["O", 0.3708, 0.433, 0.9139], ["Al", 0.0203, 0.9162, 0.0788], ["Sn", 0.4446, 0.4485, 0.5058], ["O", 0.3522, 0.1642, 0.3616], ["N", 0.2471, 0.6881, 0.8527], ["Al", 0.1853, 0.4272, 0.3491], ["O", 0.2781, 0.3685, 0.4608], ["Sn", 0.397, 0.2893, 0.2408], ["Sn", 0.1786, 0.9911, 0.577], ["N", 0.1978, 0.9703, 0.7687], ["O", 0.7999, 0.5231, 0.7961], ["Sn", 0.2644, 0.5245, 0.7705], ["O", 0.2566, 0.1846, 0.1707], ["Sn", 0.0827, 0.7047, 0.2566], ["O", 0.6086, 0.544, 0.5848], ["Al", 0.4291, 0.9209, 0.5911], ["O", 0.7297, 0.3375, 0.602], ["Al", 0.5466, 0.578, 0.7318], ["Al", 0.2446, 0.0714, 0.2846], ["O", 0.8765, 0.41, 0.0362], ["O", 0.6614, 0.5198, 0.0049], ["N", 0.4843, 0.1702, 0.8432], ["N", 0.7066, 0.5352, 0.2489], ["N", 0.9753, 0.3884, 0.5781], ["Al", 0.644, 0.8653, 0.7372], ["Al", 0.7829, 0.0274, 0.5312], ["O", 0.6339, 0.2146, 0.2373], ["N", 0.4382, 0.6244, 0.4435], ["O", 0.223, 0.356, 0.7544], ["N", 0.9038, 0.6434, 0.6401], ["Al", 0.573, 0.7049, 0.5239], ["Sn", 0.3654, 0.0241, 0.8409], ["O", 0.4947, 0.9354, 0.7265], ["N", 0.7173, 0.2214, 0.9874], ["N", 0.3923, 0.8894, 0.9572], ["Sn", 0.7591, 0.0983, 0.2968], ["Sn", 0.2692, 0.6874, 0.4904], ["O", 0.3261, 0.96, 0.2047], ["Al", 0.825, 0.8986, 0.888], ["Al", 0.295, 0.5501, 0.1331], ["Al", 0.6743, 0.6864, 0.9401], ["N", 0.148, 0.5795, 0.3908], ["O", 0.8254, 0.7217, 0.2142], ["O", 0.679, 0.9565, 0.8654], ["O", 0.7602, 0.7669, 0.8208], ["Sn", 0.5249, 0.6022, 0.2641], ["O", 0.2834, 0.4305, 0.2305], ["O", 0.5709, 0.056, 0.0499], ["Al", 0.797, 0.6453, 0.3522], ["Sn", 0.5688, 0.27, 0.7068], ["O", 0.8629, 0.1433, 0.5981], ["Al", 0.6156, 0.8779, 0.3698], ["Sn", 0.7445, 0.3872, 0.8988], ["O", 0.0953, 0.7786, 0.0671], ["N", 0.5207, 0.6509, 0.8764], ["O", 0.6444, 0.7922, 0.0515], ["Sn", 0.1013, 0.2904, 0.6557], ["O", 0.8649, 0.9057, 0.0355], ["N", 0.5136, 0.4098, 0.3352], ["N", 0.212, 0.8221, 0.3705], ["O", 0.9981, 0.5625, 0.159], ["N", 0.1836, 0.9462, 0.3964], ["O", 0.2732, 0.6831, 0.2068], ["O", 0.2753, 0.174, 0.9358], ["N", 0.7079, 0.7501, 0.4371], ["Al", 0.1158, 0.6749, 0.9554], ["Al", 0.6348, 0.1039, 0.8912], ["Al", 0.7689, 0.8401, 0.1364], ["N", 0.8316, 0.25, 0.3793], ["Sn", 0.026, 0.5604, 0.524], ["N", 0.5865, 0.4188, 0.808], ["O", 0.9462, 0.6955, 0.4041], ["O", 0.0096, 0.7692, 0.8503], ["O", 0.8851, 0.2778, 0.8468], ["N", 0.1684, 0.6171, 0.632], ["O", 0.0074, 0.8922, 0.2281], ["O", 0.7037, 0.9386, 0.2363], ["Al", 0.3342, 0.2049, 0.5083], ["Al", 0.3939, 0.2769, 0.9299], ["O", 0.3558, 0.055, 0.5688], ["O", 0.4052, 0.5354, 0.6725], ["Al", 0.3945, 0.7486, 0.8884], ["Sn", 0.6982, 0.3791, 0.34], ["Al", 0.9786, 0.2373, 0.2934], ["Sn", 0.1376, 0.7823, 0.725], ["Sn", 0.8199, 0.5622, 0.1181], ["Sn", 0.8742, 0.796, 0.5455], ["O", 0.0738, 0.3053, 0.0384], ["O", 0.908, 0.0105, 0.8216]]}, "notes_on_the_results": {"known_limit": "Against 12 measured cases on GaN and SiC, ten of this method's conduction edges were within about 0.8 eV, as often high as low. MgO's was about 3 eV too low, and that of an oxide of Al and Ti 1.5 eV too high. So a change in the barrier for electrons between insulators was no better than predicting none. "}, "run_times": ["r²SCAN and HSE06 on the channel's crystal in our DFT code (4 atoms): 11 s on 16 vCPUs (Intel Xeon).", "melt, quench and vibrations of the glass with PET-MAD, 6 runs (124 atoms): 1,227 to 1,915 s each on 4 vCPUs (AMD EPYC, Intel Xeon).", "r²SCAN relaxation of the glass in our DFT code, 6 runs (124 atoms): 236 to 917 s each on 16 vCPUs (Intel Xeon).", "levels of the glass in our DFT code, once with HSE06 and twice with dielectric-dependent PBE0, 6 runs (124 atoms): 393 to 1,036 s each on 16 vCPUs (Intel Xeon).", "melt and quench of the insulator on the channel with PET-MAD, 10 runs (307 atoms): 857 to 1,522 s each on 16 vCPUs (AMD EPYC, Intel Xeon).", "r²SCAN relaxation of the stack in our DFT code, 10 runs (397 atoms): 455 to 1,430 s each on 16 vCPUs (Intel Xeon)."]}